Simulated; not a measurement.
{"series": "Lone atoms going under Ti₅Si₃(0001)", "what_changes": "the guest", "about": "These values are gathered from the members' own records, and the series may have further members that aren't given here. A pair of members is compared in the methods that have both. The methods disagree on it if two put it in opposite orders, each by more than any stated margin, and it's otherwise too close to tell if one is within that margin. Signs are counted likewise. A percentage is null where the mean size is within the margin. Agreement between methods doesn't show that they're right.", "quantities": [{"quantity": "the shallow state's energy over that on the face, in eV", "methods_and_checks": ["Plane-wave PAW DFT in VASP 6.6.1, with its usual datasets at 450 eV. rev-vdW-DF2 made the structures, from the proposals of the learned potential PET-MAD. RPBE, BEEF-vdW and r²SCAN+rVV10 are single points on those, with all lengths scaled to each one's own lattice. The face is an ideal one, in a small cell with no other defect, and energies are electronic unless they say otherwise. The shallow zone is the first 2 to 3 Å under the face, and the deep one the next as many. The values are for one atom going under, while any others stay on the face. Our check against measurements, mostly quoted ones, had only lone atoms in pure metals, with no halogen and only two on a lattice site. It added the interstitials' zero-point energies. For the deepest H's energy against the enthalpy of solution in the bulk, in 14 cases (H), rev-vdW-DF2 was off by a mean 0.11 eV (24% of their mean size), and by 21% in the changes between them, which met our mark. The first figure is 42% in RPBE, 52% in BEEF-vdW and 23% in r²SCAN+rVV10. For the face's state against the deepest, beside the enthalpy of segregation, in 15 cases (C, S, Si and H), rev-vdW-DF2 was off by a mean 0.29 eV (23% of their mean size), and by 56% in the changes between them, which missed our mark. The first figure is 25% in RPBE, 25% in BEEF-vdW and 30% in r²SCAN+rVV10. Those on a lattice site were off by 0.70 eV (50%) and 0.75 eV (79%), against measurements that we had marked beforehand as weak. For the barriers against measured ones, most of which are of diffusion in the bulk and were set beside the inner hop's, in 15 cases (C, H, N and O), rev-vdW-DF2 was off by a mean 0.24 eV (18% of their mean size), and by 34% in the changes between them, which missed our mark. The first figure is 17% in RPBE, 19% in BEEF-vdW and 19% in r²SCAN+rVV10."], "members": [{"member": "H", "rev-vdW-DF2": 0.77, "RPBE": 0.84, "BEEF-vdW": 0.83, "r²SCAN+rVV10": 0.87}, {"member": "B", "rev-vdW-DF2": -2.21, "RPBE": -2.06, "BEEF-vdW": -2.14, "r²SCAN+rVV10": -2.25}, {"member": "C", "rev-vdW-DF2": -2.29, "RPBE": -2.05, "BEEF-vdW": -2.18, "r²SCAN+rVV10": -2.36}, {"member": "N", "rev-vdW-DF2": -1.81, "RPBE": -1.38, "BEEF-vdW": -1.56, "r²SCAN+rVV10": -1.79}, {"member": "O", "rev-vdW-DF2": -0.38, "RPBE": 0.05, "BEEF-vdW": -0.17, "r²SCAN+rVV10": -0.33}, {"member": "F", "note": "The state on the face wasn't fully relaxed, and has a force of 0.03 eV/Å. The shallow state wasn't fully relaxed, and has a force of 0.13 eV/Å.", "rev-vdW-DF2": 1.41, "RPBE": 1.68, "BEEF-vdW": 1.53, "r²SCAN+rVV10": 1.45}, {"member": "P", "rev-vdW-DF2": -0.57, "RPBE": -0.36, "BEEF-vdW": -0.42, "r²SCAN+rVV10": -0.5}, {"member": "S", "rev-vdW-DF2": 0.13, "RPBE": 0.49, "BEEF-vdW": 0.42, "r²SCAN+rVV10": 0.3}, {"member": "Cl", "note": "The shallow state may be a magnet, as its test with spin gave no usable energy.", "rev-vdW-DF2": 2.05, "RPBE": 2.5, "BEEF-vdW": 2.43, "r²SCAN+rVV10": 2.31}], "agreement": {"margin": 0.05, "all methods": {"on_each_member's_sign": {"agree": 8, "disagree": 0, "too_close_to_tell": 1}, "on_each_pair's_order": {"agree": 35, "disagree": 0, "too_close_to_tell": 1}}, "RPBE against rev-vdW-DF2": {"on_each_member's_sign": {"agree": 8, "disagree": 0, "too_close_to_tell": 1}, "on_each_pair's_order": {"agree": 35, "disagree": 0, "too_close_to_tell": 1}, "mean_difference": 0.29, "mean_absolute_difference_as_percent_of_the_mean_size": 22.5, "mean_absolute_difference_in_changes_between_members_as_percent_of_their_mean_size": 8.6}, "BEEF-vdW against rev-vdW-DF2": {"on_each_member's_sign": {"agree": 9, "disagree": 0}, "on_each_pair's_order": {"agree": 35, "disagree": 0, "too_close_to_tell": 1}, "mean_difference": 0.182, "mean_absolute_difference_as_percent_of_the_mean_size": 14.1, "mean_absolute_difference_in_changes_between_members_as_percent_of_their_mean_size": 6.8}, "r²SCAN+rVV10 against rev-vdW-DF2": {"on_each_member's_sign": {"agree": 9, "disagree": 0}, "on_each_pair's_order": {"agree": 36, "disagree": 0}, "mean_difference": 0.0667, "mean_absolute_difference_as_percent_of_the_mean_size": 7.1, "mean_absolute_difference_in_changes_between_members_as_percent_of_their_mean_size": 6.3}}}, {"quantity": "the deep state's energy over that on the face, in eV", "methods_and_checks": ["Plane-wave PAW DFT in VASP 6.6.1, with its usual datasets at 450 eV. rev-vdW-DF2 made the structures, from the proposals of the learned potential PET-MAD. RPBE, BEEF-vdW and r²SCAN+rVV10 are single points on those, with all lengths scaled to each one's own lattice. The face is an ideal one, in a small cell with no other defect, and energies are electronic unless they say otherwise. The shallow zone is the first 2 to 3 Å under the face, and the deep one the next as many. The values are for one atom going under, while any others stay on the face. Our check against measurements, mostly quoted ones, had only lone atoms in pure metals, with no halogen and only two on a lattice site. It added the interstitials' zero-point energies. For the deepest H's energy against the enthalpy of solution in the bulk, in 14 cases (H), rev-vdW-DF2 was off by a mean 0.11 eV (24% of their mean size), and by 21% in the changes between them, which met our mark. The first figure is 42% in RPBE, 52% in BEEF-vdW and 23% in r²SCAN+rVV10. For the face's state against the deepest, beside the enthalpy of segregation, in 15 cases (C, S, Si and H), rev-vdW-DF2 was off by a mean 0.29 eV (23% of their mean size), and by 56% in the changes between them, which missed our mark. The first figure is 25% in RPBE, 25% in BEEF-vdW and 30% in r²SCAN+rVV10. Those on a lattice site were off by 0.70 eV (50%) and 0.75 eV (79%), against measurements that we had marked beforehand as weak. For the barriers against measured ones, most of which are of diffusion in the bulk and were set beside the inner hop's, in 15 cases (C, H, N and O), rev-vdW-DF2 was off by a mean 0.24 eV (18% of their mean size), and by 34% in the changes between them, which missed our mark. The first figure is 17% in RPBE, 19% in BEEF-vdW and 19% in r²SCAN+rVV10."], "members": [{"member": "H", "rev-vdW-DF2": 0.74, "RPBE": 0.82, "BEEF-vdW": 0.79, "r²SCAN+rVV10": 0.82}, {"member": "B", "rev-vdW-DF2": -1.92, "RPBE": -1.73, "BEEF-vdW": -1.83, "r²SCAN+rVV10": -1.9}, {"member": "C", "rev-vdW-DF2": -2.07, "RPBE": -1.82, "BEEF-vdW": -1.97, "r²SCAN+rVV10": -2.12}, {"member": "N", "rev-vdW-DF2": -1.7, "RPBE": -1.27, "BEEF-vdW": -1.46, "r²SCAN+rVV10": -1.67}, {"member": "O", "rev-vdW-DF2": -0.42, "RPBE": 0.0, "BEEF-vdW": -0.23, "r²SCAN+rVV10": -0.38}, {"member": "F", "note": "The state on the face wasn't fully relaxed, and has a force of 0.03 eV/Å. The shallow state wasn't fully relaxed, and has a force of 0.13 eV/Å.", "rev-vdW-DF2": 1.18, "RPBE": 1.44, "BEEF-vdW": 1.28, "r²SCAN+rVV10": 1.18}, {"member": "P", "rev-vdW-DF2": -0.6, "RPBE": -0.32, "BEEF-vdW": -0.41, "r²SCAN+rVV10": -0.46}, {"member": "S", "rev-vdW-DF2": -0.03, "RPBE": 0.37, "BEEF-vdW": 0.27, "r²SCAN+rVV10": 0.17}, {"member": "Cl", "note": "The shallow state may be a magnet, as its test with spin gave no usable energy.", "rev-vdW-DF2": 1.79, "RPBE": 2.26, "BEEF-vdW": 2.16, "r²SCAN+rVV10": 2.04}], "agreement": {"margin": 0.05, "all methods": {"on_each_member's_sign": {"agree": 7, "disagree": 0, "too_close_to_tell": 2}, "on_each_pair's_order": {"agree": 36, "disagree": 0}}, "RPBE against rev-vdW-DF2": {"on_each_member's_sign": {"agree": 7, "disagree": 0, "too_close_to_tell": 2}, "on_each_pair's_order": {"agree": 36, "disagree": 0}, "mean_difference": 0.309, "mean_absolute_difference_as_percent_of_the_mean_size": 26.6, "mean_absolute_difference_in_changes_between_members_as_percent_of_their_mean_size": 9.1}, "BEEF-vdW against rev-vdW-DF2": {"on_each_member's_sign": {"agree": 8, "disagree": 0, "too_close_to_tell": 1}, "on_each_pair's_order": {"agree": 36, "disagree": 0}, "mean_difference": 0.181, "mean_absolute_difference_as_percent_of_the_mean_size": 15.6, "mean_absolute_difference_in_changes_between_members_as_percent_of_their_mean_size": 7.6}, "r²SCAN+rVV10 against rev-vdW-DF2": {"on_each_member's_sign": {"agree": 8, "disagree": 0, "too_close_to_tell": 1}, "on_each_pair's_order": {"agree": 36, "disagree": 0}, "mean_difference": 0.0789, "mean_absolute_difference_as_percent_of_the_mean_size": 7.8, "mean_absolute_difference_in_changes_between_members_as_percent_of_their_mean_size": 6.9}}}, {"quantity": "the barrier from the face to the shallow state, in eV", "methods_and_checks": ["Plane-wave PAW DFT in VASP 6.6.1, with its usual datasets at 450 eV. rev-vdW-DF2 made the structures, from the proposals of the learned potential PET-MAD. RPBE, BEEF-vdW and r²SCAN+rVV10 are single points on those, with all lengths scaled to each one's own lattice. The face is an ideal one, in a small cell with no other defect, and energies are electronic unless they say otherwise. The shallow zone is the first 2 to 3 Å under the face, and the deep one the next as many. The values are for one atom going under, while any others stay on the face. Our check against measurements, mostly quoted ones, had only lone atoms in pure metals, with no halogen and only two on a lattice site. It added the interstitials' zero-point energies. For the deepest H's energy against the enthalpy of solution in the bulk, in 14 cases (H), rev-vdW-DF2 was off by a mean 0.11 eV (24% of their mean size), and by 21% in the changes between them, which met our mark. The first figure is 42% in RPBE, 52% in BEEF-vdW and 23% in r²SCAN+rVV10. For the face's state against the deepest, beside the enthalpy of segregation, in 15 cases (C, S, Si and H), rev-vdW-DF2 was off by a mean 0.29 eV (23% of their mean size), and by 56% in the changes between them, which missed our mark. The first figure is 25% in RPBE, 25% in BEEF-vdW and 30% in r²SCAN+rVV10. Those on a lattice site were off by 0.70 eV (50%) and 0.75 eV (79%), against measurements that we had marked beforehand as weak. For the barriers against measured ones, most of which are of diffusion in the bulk and were set beside the inner hop's, in 15 cases (C, H, N and O), rev-vdW-DF2 was off by a mean 0.24 eV (18% of their mean size), and by 34% in the changes between them, which missed our mark. The first figure is 17% in RPBE, 19% in BEEF-vdW and 19% in r²SCAN+rVV10."], "members": [{"member": "H", "rev-vdW-DF2": 0.8, "RPBE": 0.84, "BEEF-vdW": 0.85, "r²SCAN+rVV10": 0.88}, {"member": "B", "rev-vdW-DF2": 0.27, "RPBE": 0.22, "BEEF-vdW": 0.28, "r²SCAN+rVV10": 0.26}, {"member": "N", "rev-vdW-DF2": 0.39, "RPBE": 0.59, "BEEF-vdW": 0.56, "r²SCAN+rVV10": 0.54}, {"member": "O", "rev-vdW-DF2": 1.13, "RPBE": 1.26, "BEEF-vdW": 1.24, "r²SCAN+rVV10": 1.28}, {"member": "F", "note": "The state on the face wasn't fully relaxed, and has a force of 0.03 eV/Å. The shallow state wasn't fully relaxed, and has a force of 0.13 eV/Å.", "rev-vdW-DF2": 1.93, "RPBE": 2.03, "BEEF-vdW": 2.01, "r²SCAN+rVV10": 2.01}, {"member": "P", "rev-vdW-DF2": 2.23, "RPBE": 2.25, "BEEF-vdW": 2.32, "r²SCAN+rVV10": 2.42}, {"member": "S", "rev-vdW-DF2": 2.89, "RPBE": 2.99, "BEEF-vdW": 3.07, "r²SCAN+rVV10": 3.2}, {"member": "Cl", "note": "The shallow state may be a magnet, as its test with spin gave no usable energy.", "rev-vdW-DF2": 3.89, "RPBE": 3.99, "BEEF-vdW": 4.09, "r²SCAN+rVV10": 4.24}], "agreement": {"margin": 0.05, "all methods": {"on_each_member's_sign": {"agree": 8, "disagree": 0}, "on_each_pair's_order": {"agree": 28, "disagree": 0}}, "RPBE against rev-vdW-DF2": {"on_each_member's_sign": {"agree": 8, "disagree": 0}, "on_each_pair's_order": {"agree": 28, "disagree": 0}, "mean_difference": 0.08, "mean_absolute_difference_as_percent_of_the_mean_size": 5.5, "mean_absolute_difference_in_changes_between_members_as_percent_of_their_mean_size": 5.8}, "BEEF-vdW against rev-vdW-DF2": {"on_each_member's_sign": {"agree": 8, "disagree": 0}, "on_each_pair's_order": {"agree": 28, "disagree": 0}, "mean_difference": 0.111, "mean_absolute_difference_as_percent_of_the_mean_size": 6.6, "mean_absolute_difference_in_changes_between_members_as_percent_of_their_mean_size": 5.3}, "r²SCAN+rVV10 against rev-vdW-DF2": {"on_each_member's_sign": {"agree": 8, "disagree": 0}, "on_each_pair's_order": {"agree": 28, "disagree": 0}, "mean_difference": 0.163, "mean_absolute_difference_as_percent_of_the_mean_size": 9.8, "mean_absolute_difference_in_changes_between_members_as_percent_of_their_mean_size": 9.3}}}, {"quantity": "the barrier from the shallow state to the deep state, in eV", "methods_and_checks": ["Plane-wave PAW DFT in VASP 6.6.1, with its usual datasets at 450 eV. rev-vdW-DF2 made the structures, from the proposals of the learned potential PET-MAD. RPBE, BEEF-vdW and r²SCAN+rVV10 are single points on those, with all lengths scaled to each one's own lattice. The face is an ideal one, in a small cell with no other defect, and energies are electronic unless they say otherwise. The shallow zone is the first 2 to 3 Å under the face, and the deep one the next as many. The values are for one atom going under, while any others stay on the face. Our check against measurements, mostly quoted ones, had only lone atoms in pure metals, with no halogen and only two on a lattice site. It added the interstitials' zero-point energies. For the deepest H's energy against the enthalpy of solution in the bulk, in 14 cases (H), rev-vdW-DF2 was off by a mean 0.11 eV (24% of their mean size), and by 21% in the changes between them, which met our mark. The first figure is 42% in RPBE, 52% in BEEF-vdW and 23% in r²SCAN+rVV10. For the face's state against the deepest, beside the enthalpy of segregation, in 15 cases (C, S, Si and H), rev-vdW-DF2 was off by a mean 0.29 eV (23% of their mean size), and by 56% in the changes between them, which missed our mark. The first figure is 25% in RPBE, 25% in BEEF-vdW and 30% in r²SCAN+rVV10. Those on a lattice site were off by 0.70 eV (50%) and 0.75 eV (79%), against measurements that we had marked beforehand as weak. For the barriers against measured ones, most of which are of diffusion in the bulk and were set beside the inner hop's, in 15 cases (C, H, N and O), rev-vdW-DF2 was off by a mean 0.24 eV (18% of their mean size), and by 34% in the changes between them, which missed our mark. The first figure is 17% in RPBE, 19% in BEEF-vdW and 19% in r²SCAN+rVV10."], "members": [{"member": "H", "rev-vdW-DF2": 0.37, "RPBE": 0.33, "BEEF-vdW": 0.36, "r²SCAN+rVV10": 0.41}, {"member": "B", "rev-vdW-DF2": 3.42, "RPBE": 3.42, "BEEF-vdW": 3.43, "r²SCAN+rVV10": 3.65}, {"member": "C", "rev-vdW-DF2": 3.6, "RPBE": 3.46, "BEEF-vdW": 3.58, "r²SCAN+rVV10": 3.82}, {"member": "N", "rev-vdW-DF2": 3.4, "RPBE": 3.18, "BEEF-vdW": 3.34, "r²SCAN+rVV10": 3.59}, {"member": "O", "rev-vdW-DF2": 2.64, "RPBE": 2.41, "BEEF-vdW": 2.59, "r²SCAN+rVV10": 2.78}, {"member": "F", "note": "The state on the face wasn't fully relaxed, and has a force of 0.03 eV/Å. The shallow state wasn't fully relaxed, and has a force of 0.13 eV/Å.", "rev-vdW-DF2": 1.71, "RPBE": 1.51, "BEEF-vdW": 1.7, "r²SCAN+rVV10": 1.78}, {"member": "P", "rev-vdW-DF2": 3.42, "RPBE": 3.42, "BEEF-vdW": 3.44, "r²SCAN+rVV10": 3.67}, {"member": "S", "rev-vdW-DF2": 3.58, "RPBE": 3.47, "BEEF-vdW": 3.55, "r²SCAN+rVV10": 3.81}, {"member": "Cl", "note": "The shallow state may be a magnet, as its test with spin gave no usable energy.", "rev-vdW-DF2": 2.99, "RPBE": 2.81, "BEEF-vdW": 2.93, "r²SCAN+rVV10": 3.21}], "agreement": {"margin": 0.05, "all methods": {"on_each_member's_sign": {"agree": 9, "disagree": 0}, "on_each_pair's_order": {"agree": 28, "disagree": 0, "too_close_to_tell": 8}}, "RPBE against rev-vdW-DF2": {"on_each_member's_sign": {"agree": 9, "disagree": 0}, "on_each_pair's_order": {"agree": 28, "disagree": 0, "too_close_to_tell": 8}, "mean_difference": -0.124, "mean_absolute_difference_as_percent_of_the_mean_size": 4.5, "mean_absolute_difference_in_changes_between_members_as_percent_of_their_mean_size": 9.6}, "BEEF-vdW against rev-vdW-DF2": {"on_each_member's_sign": {"agree": 9, "disagree": 0}, "on_each_pair's_order": {"agree": 32, "disagree": 0, "too_close_to_tell": 4}, "mean_difference": -0.0233, "mean_absolute_difference_as_percent_of_the_mean_size": 1.1, "mean_absolute_difference_in_changes_between_members_as_percent_of_their_mean_size": 3.1}, "r²SCAN+rVV10 against rev-vdW-DF2": {"on_each_member's_sign": {"agree": 9, "disagree": 0}, "on_each_pair's_order": {"agree": 32, "disagree": 0, "too_close_to_tell": 4}, "mean_difference": 0.177, "mean_absolute_difference_as_percent_of_the_mean_size": 6.3, "mean_absolute_difference_in_changes_between_members_as_percent_of_their_mean_size": 7.5}}}]}